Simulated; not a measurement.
{"material": "amorphous SiO₂/largely crystalline HfO₂ with an oxide layer of 75% P and 25% Ba", "family": "dipole layers between amorphous silica and largely crystalline hafnia", "design": {"dopant": "P", "codopant": "Ba", "share": 25}, "added_cations_1e14_per_cm2": {"Ba": 1.81, "P": 5.44}, "method": "Learned potentials made this structure. NEP89 quenched the two films, and PET-MAD relaxed them, and then, with every mass set to 25 u, melted the middle of the stack at 5000 K, held it at 3200 K for 4.5 ps, cooled it to 1400 K in 9 ps and then to 100 K, and relaxed it. r²SCAN at 500 eV (PAW, Γ point, dipole correction) then relaxed it for up to 12 steps, towards 0.12 eV/Å. Atoms tagged 0 stayed where the potentials put them, and those tagged 2 moved as one body. The undoped stacks' and crystalline oxides' values were calculated beforehand in the DFT code, with the same PAW files. A threshold shift is the vacuum step of a blank, which is the same stack with a layer of HfO₂, less this stack's. In trials with P alone, no chain of bonds joined the silica to the hafnia in 3 of 16 cells. The shift of such a cell is that of two separate faces with the oxide between them, and not of a bonded gate stack.", "check_against_measurements": "This method missed its check: for six elements, differences between mean shifts were 0.32 V off, where 0.25 was allowed and predicting no change gives 0.44. That supports a large change's direction, and not its size. The other quantities are unchecked. No measured shift was compared for Ba. No measured shift was compared for P.", "limits": "There is no silicon channel, gate metal or fixed charge, and the layer was put at the interface by hand. The potentials have no explicit long-range electrostatics. PET-MAD's energies favour large dipoles more than r²SCAN's do, so it probably exaggerates differences between layers. The slab's free faces can set its gap. The melt's height is fixed by an assumed volume for each oxide, which the added thickness mostly repeats.", "note": "This is one small glass. Its step scatters from glass to glass by 0.6 to 1.2 V, depending on the layer, so only the mean of many is a prediction. A state's shares are as the DFT code divides it among the atoms, and another division would give other shares.", "zero_of_the_shifts": "The blank only adds HfO₂ to HfO₂, which should shift nothing, yet its vacuum step lies 0.26 ± 0.05 V from that of the stack with no layer, for an unknown cause. So the zero of these shifts is unsure by about that much, and those from the blank were mostly more negative than the measured ones.", "threshold_shift_of_all_cells_V": {"mean": -0.817, "standard_error": 0.097, "cells": 127, "mean_from_the_stack_with_no_layer": -0.553}, "r2SCAN": {"vacuum_step_hafnia_less_silica_eV": 0.113, "slab_gap_eV": 3.856, "highest_filled_state_shares": {"O": 0.96, "Si": 0.0, "Hf": 0.04, "P": 0.0, "Ba": 0.0}, "lowest_empty_state_shares": {"O": 0.71, "Si": 0.25, "Hf": 0.01, "P": 0.01, "Ba": 0.02}, "threshold_shift_V": -1.758, "largest_force_left_eV_per_angstrom": 0.091, "dopants": {"Ba": {"effective_coordination_number": 5.75, "oxygen_bond_angstrom": 2.78, "share_of_its_oxygens_on_Si": 0.18, "share_of_its_oxygens_on_Hf": 0.64}, "P": {"effective_coordination_number": 3.85, "oxygen_bond_angstrom": 1.536, "share_of_its_oxygens_on_Si": 0.05, "share_of_its_oxygens_on_Hf": 0.82}}, "Si_O_Si_bridges": 47, "oxygens_on_one_Si": 2, "O_O_bonds": 0}, "structure_from_the_learned_potentials": {"cell_angstrom": [10.5, 10.5, 30.0], "elements": "O O O O O O Si Si Si O O O Si O Si Si Si Si O O O O O Si O O O Si O O Si O O O Si O O O Si O O Si O O O O O Si Si O Si O O O O O Si O O Si O Si O Si Si Si O O Si O O O O Hf Hf O Hf Hf O O Hf O O O Hf O O O O O O O Hf O Hf O O O O O Hf Hf O O O Hf Hf Hf O Hf O Hf O O O Hf O Hf O O O O O Hf O O O O O Hf O O Hf O Hf O O O Hf O O Hf Hf O O O O O O O P O O P P O P O O O O O O O O P P Ba Ba", "tags": "1100110000001101000110000111010110110110110000010000101110000101010101111222211212222121212221212122212221121111211212122121111222121111111122121111111111111111111111111", "positions_angstrom": [[0.888, 5.0, 11.93], [2.315, 2.976, 11.11], [2.245, 6.961, 5.856], [9.739, 0.756, 5.069], [0.751, 1.038, 10.978], [7.352, 10.163, 9.836], [4.377, 3.445, 6.637], [8.325, 4.834, 6.417], [2.793, 5.748, 6.784], [3.972, 4.904, 6.005], [1.731, 2.239, 8.707], [9.006, 8.667, 5.397], [4.982, 0.16, 11.91], [4.092, 9.459, 12.529], [6.05, 4.673, 8.645], [7.842, 0.243, 11.284], [5.438, 9.182, 6.473], [8.047, 7.608, 6.194], [8.058, 1.578, 6.84], [4.441, 1.593, 12.426], [3.103, 5.342, 10.466], [2.16, 9.079, 7.606], [0.265, 2.458, 6.646], [9.608, 6.411, 8.428], [4.755, 3.789, 8.197], [7.004, 3.909, 9.727], [3.532, 7.842, 10.491], [0.345, 9.995, 11.161], [3.973, 8.956, 5.798], [8.675, 4.325, 11.77], [6.451, 1.424, 6.718], [7.906, 1.869, 11.226], [3.544, 4.2, 12.856], [10.213, 9.863, 7.276], [10.041, 4.723, 10.973], [10.419, 3.418, 10.087], [1.187, 9.284, 5.199], [5.45, 6.01, 9.412], [4.774, 3.095, 12.91], [9.506, 5.06, 7.53], [9.653, 5.973, 10.0], [2.453, 4.485, 11.64], [5.422, 9.258, 8.116], [1.712, 4.614, 7.256], [3.032, 2.526, 6.523], [6.487, 8.022, 6.067], [5.645, 2.652, 6.005], [3.876, 6.486, 9.624], [9.346, 2.083, 5.98], [3.34, 6.514, 8.097], [2.411, 8.58, 6.07], [6.914, 4.845, 7.264], [1.621, 10.117, 16.502], [8.411, 7.38, 7.803], [0.322, 9.377, 9.7], [9.276, 10.061, 11.712], [1.154, 2.37, 10.193], [0.404, 7.352, 8.2], [8.251, 6.157, 5.48], [1.647, 2.975, 7.278], [6.047, 0.08, 5.914], [2.963, 8.323, 12.002], [5.942, 1.275, 8.25], [7.419, 3.425, 11.22], [10.173, 9.781, 5.655], [5.898, 10.423, 9.126], [8.738, 3.546, 5.496], [4.822, 0.137, 10.306], [0.667, 8.96, 8.22], [6.105, 3.62, 12.167], [1.497, 9.137, 11.941], [4.265, 3.978, 16.496], [0.392, 2.186, 20.244], [2.062, 4.468, 23.399], [9.059, 4.462, 23.405], [0.31, 0.327, 23.107], [0.315, 7.052, 24.5], [7.512, 8.583, 20.919], [7.847, 1.656, 16.376], [7.313, 5.578, 23.12], [1.92, 3.249, 19.644], [7.313, 0.328, 23.114], [5.564, 5.908, 24.931], [0.294, 3.049, 22.916], [3.811, 1.799, 24.5], [8.989, 4.459, 21.254], [2.06, 0.659, 24.917], [10.143, 2.338, 15.408], [5.558, 3.096, 24.884], [1.948, 4.774, 21.175], [2.07, 8.352, 24.863], [3.829, 8.301, 22.911], [0.306, 1.8, 24.499], [8.82, 9.968, 21.19], [3.82, 7.054, 24.499], [6.563, 8.914, 16.774], [9.066, 8.349, 24.877], [5.232, 10.455, 18.862], [2.066, 5.912, 24.923], [2.053, 3.099, 24.866], [5.565, 9.714, 23.395], [10.374, 5.915, 20.842], [9.062, 0.654, 24.925], [3.814, 0.328, 23.105], [5.57, 8.35, 24.875], [7.095, 3.43, 20.607], [6.6, 1.268, 18.06], [5.564, 4.463, 23.408], [3.662, 4.754, 19.157], [4.473, 0.635, 20.698], [5.098, 1.56, 16.566], [3.82, 5.787, 20.856], [5.556, 0.654, 24.922], [1.628, 7.362, 20.412], [2.531, 9.687, 20.993], [7.309, 1.8, 24.507], [5.51, 4.738, 21.25], [9.061, 9.713, 23.398], [3.146, 1.814, 19.834], [9.068, 5.906, 24.929], [3.819, 3.05, 22.918], [2.639, 8.9, 18.597], [3.817, 5.576, 23.115], [4.845, 8.372, 18.311], [10.3, 0.998, 17.842], [5.715, 9.561, 21.31], [4.472, 7.369, 19.966], [9.052, 3.097, 24.882], [7.307, 3.047, 22.922], [2.063, 9.718, 23.391], [8.925, 7.176, 20.653], [0.311, 5.575, 23.114], [9.729, 0.744, 19.698], [7.21, 5.106, 19.094], [5.36, 4.867, 18.008], [10.448, 5.399, 18.925], [4.853, 6.67, 17.296], [7.018, 5.247, 16.516], [1.11, 1.586, 16.62], [8.028, 1.887, 19.527], [0.309, 8.299, 22.914], [7.317, 7.054, 24.506], [8.736, 5.598, 17.938], [7.319, 8.298, 22.916], [5.131, 2.923, 14.492], [8.741, 7.671, 17.502], [7.212, 5.942, 14.09], [5.805, 1.923, 21.054], [1.606, 3.184, 17.66], [3.782, 8.94, 16.526], [8.804, 2.774, 16.051], [6.827, 8.047, 19.008], [1.601, 7.592, 16.65], [4.321, 2.597, 15.796], [7.662, 8.685, 17.809], [8.12, 3.677, 14.908], [7.884, 5.255, 15.215], [9.252, 5.757, 15.723], [6.572, 10.4, 12.303], [9.097, 3.649, 17.26], [8.119, 10.036, 18.378], [3.048, 7.178, 13.092], [5.944, 3.004, 18.662], [0.427, 9.46, 19.603], [2.894, 2.17, 15.454], [2.313, 8.863, 16.953], [1.722, 8.836, 20.014], [1.559, 5.191, 15.974], [5.146, 7.585, 14.58]]}, "structure_after_r2SCAN": {"cell_angstrom": [10.5, 10.5, 30.0], "elements": "O O O O O O Si Si Si O O O Si O Si Si Si Si O O O O O Si O O O Si O O Si O O O Si O O O Si O O Si O O O O O Si Si O Si O O O O O Si O O Si O Si O Si Si Si O O Si O O O O Hf Hf O Hf Hf O O Hf O O O Hf O O O O O O O Hf O Hf O O O O O Hf Hf O O O Hf Hf Hf O Hf O Hf O O O Hf O Hf O O O O O Hf O O O O O Hf O O Hf O Hf O O O Hf O O Hf Hf O O O O O O O P O O P P O P O O O O O O O O P P Ba Ba", "tags": "1100110000001101000110000111010110110110110000010000101110000101010101111222211212222121212221212122212221121111211212122121111222121111111122121111111111111111111111111", "positions_angstrom": [[0.877, 5.029, 11.902], [2.265, 2.949, 11.13], [2.245, 6.961, 5.856], [9.739, 0.756, 5.069], [0.682, 1.04, 10.938], [7.32, 10.151, 9.845], [4.377, 3.445, 6.637], [8.325, 4.834, 6.417], [2.793, 5.748, 6.784], [3.972, 4.904, 6.005], [1.731, 2.239, 8.707], [9.006, 8.667, 5.397], [4.949, 0.26, 11.907], [4.021, 9.576, 12.494], [6.05, 4.673, 8.645], [7.809, 0.249, 11.287], [5.438, 9.182, 6.473], [8.047, 7.608, 6.194], [8.058, 1.578, 6.84], [4.485, 1.695, 12.481], [2.997, 5.302, 10.341], [2.16, 9.079, 7.606], [0.265, 2.458, 6.646], [9.608, 6.411, 8.428], [4.755, 3.789, 8.197], [7.062, 3.907, 9.662], [3.522, 7.784, 10.583], [0.3, 9.997, 11.154], [3.973, 8.956, 5.798], [8.683, 4.322, 11.749], [6.451, 1.424, 6.718], [7.888, 1.873, 11.197], [3.566, 4.314, 12.718], [10.213, 9.863, 7.276], [10.034, 4.741, 10.959], [10.417, 3.45, 10.051], [1.187, 9.284, 5.199], [5.428, 5.986, 9.439], [4.801, 3.242, 12.858], [9.506, 5.06, 7.53], [9.637, 5.993, 9.995], [2.419, 4.48, 11.575], [5.422, 9.258, 8.116], [1.712, 4.614, 7.256], [3.032, 2.526, 6.523], [6.487, 8.022, 6.067], [5.645, 2.652, 6.005], [3.852, 6.471, 9.635], [9.346, 2.083, 5.98], [3.34, 6.514, 8.097], [2.411, 8.58, 6.07], [6.914, 4.845, 7.264], [1.595, 11.037, 16.323], [8.411, 7.38, 7.803], [0.306, 9.374, 9.693], [9.237, 10.062, 11.706], [1.12, 2.369, 10.18], [0.404, 7.352, 8.2], [8.251, 6.157, 5.48], [1.647, 2.975, 7.278], [6.047, 0.08, 5.914], [2.93, 8.374, 12.058], [5.942, 1.275, 8.25], [7.438, 3.439, 11.171], [10.173, 9.781, 5.655], [5.878, 10.432, 9.132], [8.738, 3.546, 5.496], [4.802, 0.212, 10.3], [0.667, 8.96, 8.22], [6.107, 3.702, 12.046], [1.452, 9.154, 11.937], [4.393, 4.796, 16.212], [0.406, 3.101, 20.059], [2.03, 5.364, 23.192], [9.027, 5.358, 23.198], [0.278, 1.222, 22.901], [0.283, 7.947, 24.294], [7.474, 9.507, 20.711], [7.716, 2.503, 16.239], [7.281, 6.473, 22.914], [1.898, 4.185, 19.398], [7.281, 1.224, 22.907], [5.532, 6.803, 24.725], [0.262, 3.944, 22.71], [3.779, 2.694, 24.293], [8.942, 5.379, 21.058], [2.028, 1.554, 24.71], [10.015, 3.173, 15.256], [5.527, 3.992, 24.678], [1.933, 5.672, 20.964], [2.038, 9.247, 24.657], [3.797, 9.196, 22.705], [0.274, 2.695, 24.292], [8.799, 10.871, 21.012], [3.788, 7.949, 24.293], [6.534, 9.791, 16.59], [9.034, 9.244, 24.67], [5.171, 11.299, 18.734], [2.034, 6.807, 24.716], [2.021, 3.994, 24.66], [5.533, 10.609, 23.189], [10.344, 6.847, 20.674], [9.03, 1.549, 24.718], [3.782, 1.224, 22.899], [5.538, 9.245, 24.668], [7.091, 4.347, 20.419], [6.547, 2.125, 17.986], [5.533, 5.358, 23.201], [3.681, 5.632, 18.948], [4.394, 1.551, 20.545], [4.923, 2.329, 16.628], [3.796, 6.656, 20.66], [5.524, 1.549, 24.716], [1.561, 8.265, 20.205], [2.463, 10.586, 20.785], [7.277, 2.695, 24.3], [5.498, 5.633, 21.043], [9.029, 10.608, 23.191], [3.118, 2.732, 19.593], [9.036, 6.802, 24.722], [3.787, 3.945, 22.712], [2.58, 9.772, 18.396], [3.785, 6.471, 22.908], [4.783, 9.267, 18.139], [10.244, 1.906, 17.683], [5.684, 10.475, 21.117], [4.415, 8.252, 19.777], [9.02, 3.992, 24.676], [7.275, 3.942, 22.715], [2.031, 10.613, 23.185], [8.896, 8.096, 20.436], [0.279, 6.47, 22.908], [9.728, 1.668, 19.56], [7.206, 6.034, 18.854], [5.368, 5.742, 17.805], [10.434, 6.255, 18.784], [4.796, 7.54, 17.107], [7.028, 6.311, 16.223], [1.027, 2.505, 16.45], [8.02, 2.771, 19.394], [0.277, 9.195, 22.708], [7.285, 7.949, 24.3], [8.782, 6.483, 17.746], [7.287, 9.193, 22.71], [5.2, 3.319, 14.417], [8.708, 8.563, 17.306], [7.462, 6.8, 13.786], [5.768, 2.814, 20.8], [1.551, 4.13, 17.417], [3.742, 9.809, 16.328], [8.689, 3.615, 15.924], [6.768, 8.901, 18.813], [1.548, 8.503, 16.409], [4.299, 3.333, 15.705], [7.616, 9.552, 17.641], [8.033, 4.532, 14.778], [7.982, 6.131, 14.999], [9.365, 6.536, 15.549], [6.529, 10.435, 12.3], [8.943, 4.491, 17.136], [8.059, 10.891, 18.248], [2.974, 7.343, 13.26], [5.966, 3.922, 18.478], [0.372, 10.361, 19.385], [2.86, 3.019, 15.308], [2.269, 9.76, 16.739], [1.662, 9.734, 19.802], [1.732, 6.17, 15.444], [5.358, 8.236, 14.63]]}, "run_times": ["melt and quench of 2 cells with the learned potential PET-MAD, 64 runs (169 atoms): 2,009 to 7,471 s each on 4 vCPUs (AMD EPYC, Intel Xeon).", "r²SCAN relaxation, 128 runs (169 atoms): 152 to 1,384 s each on 16 vCPUs (AMD EPYC, Intel Xeon).", "HSE06 single point, 4 runs (169 atoms): 619 to 763 s each on 16 vCPUs (AMD EPYC)."]}